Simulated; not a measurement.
{"formula": "KCd(OCN)3", "space_group": "Pnma", "property": "band gap", "method": {"name": "HSE06, without phonons or spin–orbit coupling, but for the values that name the coupling", "program": "dft", "known_error": "In our tests on crystals other than halides to which it gave 4 to 6 eV, HSE06 missed 14 measured band gaps by 0.4 eV on average, nearly always too narrow, and 28 edges of absorption by as much, either way."}, "notes": ["HSE06's band edges were sought on its k-mesh, at points where the ground state's bands lie at or near their edges, and where its own levels pointed to a narrower gap. So a place that symmetry doesn't fix is usually taken from those bands, and is only rough.", "Coordinates of k are in the reciprocal axes of the conventional cell."], "values": {"band_gap_eV": 5.73, "gap_type": "indirect", "valence_top_at": "near k = (0, 0.25, 0)", "conduction_bottom_at": "Γ", "least_direct_gap_eV": 5.78, "least_direct_gap_at": "Γ", "band_gap_with_spin_orbit_eV": 5.73}, "structure": {"cell": {"a": 10.065, "b": 3.68, "c": 18.256}, "sites": [["K", "4c", 0.0732, 0.25, 0.163], ["Cd", "4c", 0.1371, 0.25, 0.5442], ["C", "4c", 0.0794, 0.25, 0.3739], ["C", "4c", 0.1351, 0.25, 0.9717], ["C", "4c", 0.1491, 0.25, 0.7156], ["O", "4c", 0.0377, 0.25, 0.9346], ["O", "4c", 0.0884, 0.25, 0.7719], ["O", "4c", 0.1341, 0.25, 0.3166], ["N", "4c", 0.022, 0.25, 0.432], ["N", "4c", 0.2122, 0.25, 0.6602], ["N", "4c", 0.2323, 0.25, 0.0095]], "relaxed_in": "r²SCAN", "starting_structure": "a calculated one from the Materials Project"}, "ground_state": {"method": "r²SCAN", "program": "dft", "energy_above_hull_meV_per_atom": 63, "band_gap_eV": 4.75, "magnetic_order": "none"}, "notes_on_the_results": {"notes": ["Spin–orbit coupling doesn't change the gap in r²SCAN on this structure, and so is taken not to change HSE06's."]}, "run_times": {"this_property": ["HSE06 single point with band energies (44 atoms, 10 k-points, bands at 8 k-points): 37 s on 32 vCPUs (AMD EPYC).", "r²SCAN+SOC single point with band energies (44 atoms, 16 k-points, with a search for the band edges over many further k-points): 37 s on 16 vCPUs (AMD EPYC).", "Together these used 30 vCPU-minutes.", "Of these, the runs added for a study of the band edges with spin–orbit coupling (methods run: r²SCAN+SOC) used 9.9 vCPU-minutes.", "A calculation may also rest on runs that weren't added for it."]}}